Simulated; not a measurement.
{"formula": "Cu2InGaS4", "space_group": "I-4", "property": "point defect", "of": {"defect": "Mg on Cu's site", "site": ["Cu", "2c", 0, 0.5, 0.25]}, "method": {"name": "r²SCAN supercell at one k-point, searched from several starting structures in PBEsol, corrected for its size, and set against HSE06's band edges", "program": "VASP 6.6.1, with our DFT code for the band edges and the permittivity, and pydefect 0.10.1 for the correction", "known_error": "Twenty donors' levels were 0.15 eV from measured ones on average, but the seven deeper than 0.1 eV were 0.4 off and the worst 1.4; formation energies were 0.5 eV off for Schottky and Frenkel pairs, nearly all in halides, and a like calculation of neutral oxygen vacancies was 0.8 eV off."}, "notes": ["Only the nearest neighbours are listed, so longer bonds may be left out.", "The remaining notes are on the crystal's structure and ground state.", "r²SCAN puts Cu's and Ag's filled d levels too high, so such a compound's gap is typically 0.6 to 1.1 eV too narrow, and can close."], "caution": "Some of these results are doubtful; see the notes after them.", "values": {"host_band_gap_eV": 1.67, "stable_charges": [1, 0], "transition_levels": [{"charges": "+1/0", "above_valence_band_eV": 1.65, "below_conduction_band_eV": 0.02, "kind": "shallow donor"}], "formation_energy_with_fermi_level_at_valence_band_top_eV": {"+1": -0.51, "0": 1.14}, "formation_energy_with_fermi_level_in_mid_gap_eV": 0.32, "growth_for_these_energies": {"favours_the_defect": "most", "chemical_potentials_from_elements_at_0_K_eV": {"Mg": -2.2, "Cu": 0.0}, "in_equilibrium_with": ["elemental Cu", "solid CuGaS₂ from the Materials Project", "solid MgIn₂S₄ from the Materials Project"]}}, "structure": {"cell": {"a": 5.416, "c": 10.839}, "sites": [["Cu", "2a", 0, 0, 0], ["Cu", "2c", 0, 0.5, 0.25], ["In", "2b", 0, 0, 0.5], ["Ga", "2d", 0, 0.5, 0.75], ["S", "8g", 0.2342, 0.2363, 0.8685]], "relaxed_in": "r²SCAN", "starting_structure": "a calculated one from the Open Quantum Materials Database"}, "ground_state": {"method": "r²SCAN", "program": "our DFT code", "energy_above_hull_meV_per_atom": 4, "magnetic_order": "none"}, "notes_on_the_results": {"notes": ["Charges from +1 to −1 were calculated, in a supercell of 48 atoms whose images lie 10.1 Å apart. There, at one mean-value k-point, away from Γ, VASP relaxed ten defect structures with PBEsol, and then, with r²SCAN, the best at each charge that the defect held. A relaxation stops, often at its first step in the second functional, once it is predicted to gain under 4 meV more in the first or 8 meV in the second, and that gain is counted. One that runs out of steps may have up to 50 meV left. The size correction (after Kumagai and Oba) uses a static permittivity of 10.3 to 10.9 by axis. Of two sites it is on the one that is lowest at a charge of +1, by 0.05 eV in PBEsol. Its other charges were started only there, and on another site its levels may differ.", "Aligned by the mean electrostatic potential, HSE06's valence-band top lies 0.71 eV below r²SCAN's, and its conduction-band bottom 0.15 eV above r²SCAN's, whose gap is 0.81 eV with the supercell's settings. Unless it is said below, a deep level stays put while those edges move, so its depth changes by that edge's shift.", "The level (+1/0) is shallow: no deeper state of its electron was found by a search that began in PBEsol, and a hydrogen-like model with a calculated band mass of 0.16 free-electron masses binds it by roughly 0.019 eV.", "At a charge of +1, it has 4 S at 2.43 Å, where Cu had 4 S at 2.32 Å.", "These energies put the crystal 4 meV per atom above its competing phases of other formulas, which is within the functional's error, so it is taken as level with them, which narrows the chemical potentials' range or fixes them.", "At a charge of −1 the extra electrons spread widely from each of the search's usual starting structures that settled in PBEsol, whose conduction band lies too low. So four distorted starting structures were relaxed again at a k-point where that band lies 0.23 eV higher. The lowest structure that kept those electrons localised was relaxed in r²SCAN at the usual k-point, and kept them there too.", "With the Fermi level at the valence-band top, the formation energy is 3.94 eV at a charge of −1. By these runs that charge is never stable, and in a larger cell the defect may not keep it.", "With the Fermi level less than 0.51 eV above the valence-band top its energy is below zero, so it would form until it had pushed the Fermi level back."]}, "run_times": {"this_property": ["Our DFT code, r²SCAN single point (8 atoms, 75 k-points): 11 s on 4 vCPUs (AMD EPYC).", "Our DFT code, HSE06 single point (8 atoms, 5×5×5 k-mesh): 37 s on 16 vCPUs (AMD EPYC).", "Our DFT code, r²SCAN single point with band energies (8 atoms, 128 k-points, bands at 4 k-points): 14 s on 4 vCPUs (AMD EPYC).", "Our DFT code, r²SCAN DFPT Γ-point phonons, permittivity and Born charges with their ground state (8 atoms, 245 k-points, further k-points of its own for the field's response): 67 s on 16 vCPUs (AMD EPYC).", "pydefect, finite-size charge corrections, 13 runs: 2 to 3 s each on 4 vCPUs, summing to 37 s.", "Its runs, timed or not, include those on the perfect crystal, and any on an element, but not those behind its hull of competing phases."]}}